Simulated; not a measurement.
{"formula": "BaCa3Au", "space_group": "Pm-3m", "property": "Bader charges", "method": {"name": "r²SCAN, with Bader's analysis of the density", "program": "our DFT code", "known_error": "In our tests on over 100 crystals, our DFT code's and VASP's mean charges of an element differed by 0.01 e in the median, and by about 0.3 e at most, in perchlorates, where our DFT code's match a calculation with all the electrons."}, "notes": ["A Bader charge is not an oxidation state: in a salt it's usually smaller, and in an alloy it also counts how the atoms share the space.", "Our own script averages the atoms' charges, and gives any maximum of the density on a bond between two like atoms of a non-metal or metalloid to those atoms.", "The values leave out spin–orbit coupling.", "The remaining notes are on the crystal's structure and ground state.", "r²SCAN can give a metal moments that are too large, or that the real one lacks, and can choose the wrong order."], "caution": "Some of these results are doubtful; see the notes after them.", "values": {"mean_charges_e": null}, "structure": {"cell": {"a": 5.899}, "sites": [["Ba", "1a", 0, 0, 0], ["Ca", "3c", 0, 0.5, 0.5], ["Au", "1b", 0.5, 0.5, 0.5]], "relaxed_in": "r²SCAN", "starting_structure": "a calculated one from the Alexandria database"}, "ground_state": {"method": "r²SCAN", "program": "our DFT code", "energy_above_hull_meV_per_atom": 26, "magnetic_order": "ferromagnetic"}, "notes_on_the_results": {"notes": ["A run for this analysis departs from the ground state's: a moment differs by 0.30 μB. So one of the two isn't converged, or they are in different states. For that reason its figures, which follow, don't count as the crystal's values.", "Bader charges, in e, as each element's mean: Ba +0.66, Ca +0.92 and Au −3.43.", "The atoms' regions have mean volumes, in Å³, of: Ba 46.2, Ca 27.5 and Au 76.5.", "The remaining notes are on the crystal's structure and ground state.", "The moments vanish in a run with spin–orbit coupling, so the magnetic order that is given may exist only without it."]}, "run_times": {"this_property": ["Our DFT code, r²SCAN single point with Bader charges, 2 runs (5 atoms, 500 k-points, spin-polarised): 33 to 36 s each on 4 vCPUs (AMD EPYC)."]}}